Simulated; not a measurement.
{"material": "amorphous SiO₂/largely crystalline HfO₂ with an oxide layer of 75% Sr and 25% Ta", "family": "dipole layers between amorphous silica and largely crystalline hafnia", "design": {"dopant": "Sr", "codopant": "Ta", "share": 25}, "added_cations_1e14_per_cm2": {"Sr": 5.44, "Ta": 1.81}, "method": "Learned potentials made this structure. NEP89 quenched the two films, and PET-MAD relaxed them, and then, with every mass set to 25 u, melted the middle of the stack at 5000 K, held it at 3200 K for 4.5 ps, cooled it to 1400 K in 9 ps and then to 100 K, and relaxed it. r²SCAN at 500 eV (PAW, Γ point, dipole correction) then relaxed it for up to 12 steps, towards 0.12 eV/Å. Atoms tagged 0 stayed where the potentials put them, and those tagged 2 moved as one body. The undoped stacks' and crystalline oxides' values were calculated beforehand in the DFT code, with the same PAW files. A threshold shift is the vacuum step of a blank, which is the same stack with a layer of HfO₂, less this stack's.", "check_against_measurements": "This method missed its check: for six elements, differences between mean shifts were 0.32 V off, where 0.25 was allowed and predicting no change gives 0.44. That supports a large change's direction, and not its size. The other quantities are unchecked. Measured with Sr alone, in other stacks: the most negative of five caps of unknown dose (Kirsch et al., Applied Physics Letters, 2008), whose shifts were 0.25 to 0.6 V in size (Sivasubramani et al., VLSI Symposium 2007).", "limits": "There is no silicon channel, gate metal or fixed charge, and the layer was put at the interface by hand. The potentials have no explicit long-range electrostatics. PET-MAD's energies favour large dipoles more than r²SCAN's do, so it probably exaggerates differences between layers. The slab's free faces can set its gap. The melt's height is fixed by an assumed volume for each oxide, which the added thickness mostly repeats.", "note": "This is one small glass. Its step scatters from glass to glass by 0.6 to 1.2 V, depending on the layer, so only the mean of many is a prediction. A state's shares are as the DFT code divides it among the atoms, and another division would give other shares.", "zero_of_the_shifts": "The blank only adds HfO₂ to HfO₂, which should shift nothing, yet its vacuum step lies 0.26 ± 0.05 V from that of the stack with no layer, for an unknown cause. So the zero of these shifts is unsure by about that much, and those from the blank were mostly more negative than the measured ones.", "threshold_shift_of_all_cells_V": {"mean": -0.908, "standard_error": 0.078, "cells": 128, "mean_from_the_stack_with_no_layer": -0.643}, "r2SCAN": {"vacuum_step_hafnia_less_silica_eV": -0.24, "slab_gap_eV": 3.889, "highest_filled_state_shares": {"O": 0.93, "Si": 0.0, "Hf": 0.04, "Sr": 0.02, "Ta": 0.0}, "lowest_empty_state_shares": {"O": 0.66, "Si": 0.3, "Hf": 0.0, "Sr": 0.03, "Ta": 0.0}, "threshold_shift_V": -1.319, "largest_force_left_eV_per_angstrom": 0.087, "dopants": {"Sr": {"effective_coordination_number": 5.05, "oxygen_bond_angstrom": 2.528, "share_of_its_oxygens_on_Si": 0.26, "share_of_its_oxygens_on_Hf": 0.74}, "Ta": {"effective_coordination_number": 4.46, "oxygen_bond_angstrom": 1.902, "share_of_its_oxygens_on_Si": 0.11, "share_of_its_oxygens_on_Hf": 0.67}}, "Si_O_Si_bridges": 45, "oxygens_on_one_Si": 6, "O_O_bonds": 0}, "structure_from_the_learned_potentials": {"cell_angstrom": [10.5, 10.5, 29.0], "elements": "O O Si O O O O Si Si O O Si O O O Si O O Si Si Si O O Si O O O Si O O Si Si O O O O O Si Si O O O Si Si O O Si O O Si O O O O O O O O O Si O Si Si O O O O Si Si O O Si O Hf O Hf O Hf Hf O O Hf Hf O O O O Hf O O O O O O O Hf O Hf O Hf O Hf O O Hf O O Hf O O O Hf O Hf O O O O O Hf O O O Hf O O O O Hf Hf O Hf Hf Hf O O O Hf O O O O O Hf Sr O Ta O O O Sr Ta O O Sr O O O Sr Sr O Sr O", "tags": "0111010001010011100100100000110011000100101011101110101000011010111101111122111211212222112221121111121221112222222211111211121212211212222112221111111111111111111", "positions_angstrom": [[2.293, 9.936, 7.038], [7.54, 0.585, 10.05], [3.916, 6.958, 10.952], [2.834, 5.875, 10.353], [10.026, 10.475, 7.243], [8.086, 6.457, 14.484], [7.614, 9.796, 5.934], [3.198, 8.731, 6.444], [0.568, 2.601, 8.511], [4.414, 4.534, 12.844], [9.346, 1.275, 5.146], [3.652, 9.921, 11.147], [1.461, 1.271, 8.519], [9.196, 4.045, 5.278], [3.3, 2.094, 12.841], [6.716, 6.126, 9.611], [7.277, 4.656, 12.76], [6.15, 9.936, 8.09], [1.002, 10.329, 7.938], [7.101, 3.677, 11.477], [3.392, 6.002, 7.32], [3.493, 7.612, 7.597], [5.808, 2.732, 11.726], [0.441, 7.893, 5.644], [5.853, 1.203, 6.128], [0.282, 7.858, 7.285], [1.754, 5.787, 7.386], [6.083, 5.442, 6.586], [8.038, 7.072, 9.963], [4.721, 0.273, 10.199], [0.398, 6.431, 8.095], [9.341, 2.633, 6.067], [7.043, 4.602, 10.131], [3.559, 3.371, 10.608], [2.081, 8.043, 5.372], [0.166, 2.857, 6.969], [4.703, 9.292, 5.962], [2.914, 4.423, 9.595], [6.062, 10.117, 6.474], [10.09, 9.16, 5.062], [2.1, 5.21, 13.974], [6.029, 2.026, 8.589], [3.6, 5.734, 13.61], [9.2, 10.286, 5.838], [0.765, 9.444, 9.263], [1.428, 3.804, 9.231], [0.501, 9.822, 10.8], [9.614, 5.577, 7.5], [10.002, 0.577, 11.126], [4.253, 3.104, 12.07], [9.676, 2.334, 9.308], [6.267, 6.156, 8.028], [3.583, 8.452, 10.46], [4.55, 5.86, 6.119], [1.983, 10.28, 11.372], [10.116, 6.56, 5.132], [7.469, 5.895, 5.812], [5.995, 3.833, 6.589], [8.076, 2.392, 7.047], [6.064, 0.552, 9.295], [4.095, 10.037, 12.667], [9.087, 5.544, 5.923], [8.846, 1.494, 10.422], [3.85, 4.76, 8.29], [10.154, 8.513, 11.33], [9.361, 6.232, 12.074], [5.431, 6.62, 10.48], [9.5, 7.116, 10.731], [6.465, 2.39, 7.072], [8.384, 2.667, 11.453], [0.136, 6.56, 9.677], [8.61, 5.445, 13.345], [6.135, 7.043, 19.896], [8.132, 0.032, 19.641], [4.709, 0.516, 21.928], [8.201, 1.778, 23.507], [3.485, 7.126, 19.739], [1.565, 6.44, 19.749], [2.324, 3.292, 18.971], [6.447, 2.929, 23.936], [8.132, 8.538, 18.957], [4.828, 8.612, 19.441], [9.948, 4.363, 22.405], [10.046, 9.976, 20.27], [4.709, 5.766, 21.923], [9.954, 0.487, 23.881], [1.198, 0.521, 21.924], [4.703, 7.025, 23.504], [3.094, 9.707, 20.273], [10.129, 7.143, 20.068], [9.957, 8.178, 23.934], [8.205, 8.494, 22.121], [4.706, 8.492, 22.116], [5.096, 8.259, 17.58], [8.895, 0.239, 17.908], [4.702, 1.778, 23.507], [6.262, 4.338, 20.302], [4.807, 5.453, 19.413], [1.204, 1.301, 14.304], [4.472, 1.934, 16.804], [4.168, 6.057, 15.096], [1.199, 1.778, 23.506], [9.676, 8.638, 16.208], [1.198, 3.245, 22.114], [1.201, 7.029, 23.501], [8.899, 6.524, 17.666], [1.205, 7.351, 17.999], [7.07, 3.482, 18.485], [6.458, 0.488, 23.879], [4.701, 3.24, 22.112], [2.951, 5.736, 23.866], [9.954, 9.615, 22.408], [8.197, 5.771, 21.924], [2.95, 4.359, 22.402], [8.199, 3.244, 22.116], [1.193, 5.769, 21.921], [8.817, 3.507, 17.126], [0.682, 2.07, 18.994], [6.218, 9.893, 20.296], [10.09, 8.657, 18.085], [3.232, 5.178, 17.883], [2.952, 8.176, 23.932], [4.508, 0.322, 18.273], [4.875, 1.279, 19.937], [0.744, 4.707, 19.063], [6.452, 5.736, 23.88], [1.162, 10.033, 17.987], [6.452, 8.178, 23.938], [2.757, 4.614, 16.07], [6.457, 9.611, 22.41], [8.209, 0.52, 21.926], [1.386, 0.403, 19.793], [8.184, 6.618, 19.853], [6.45, 4.363, 22.407], [6.126, 5.141, 17.796], [9.949, 2.93, 23.934], [2.952, 0.486, 23.875], [8.203, 7.026, 23.508], [2.95, 2.927, 23.932], [2.401, 2.736, 17.012], [4.575, 2.972, 18.71], [1.204, 8.495, 22.11], [9.948, 5.737, 23.876], [2.955, 9.611, 22.407], [7.251, 7.938, 16.475], [4.207, 3.393, 15.432], [2.74, 0.261, 13.97], [8.645, 4.673, 19.373], [3.716, 6.968, 12.56], [2.9, 1.816, 20.226], [0.233, 7.139, 14.694], [9.869, 4.925, 17.7], [2.982, 4.681, 20.344], [0.695, 5.001, 16.329], [6.291, 4.508, 15.314], [6.912, 1.747, 19.581], [2.011, 9.122, 14.449], [9.686, 4.424, 13.881], [0.03, 1.415, 16.637], [0.893, 3.188, 12.9], [3.796, 0.442, 15.502], [2.939, 8.811, 16.73], [6.36, 2.471, 16.778]]}, "structure_after_r2SCAN": {"cell_angstrom": [10.5, 10.5, 29.0], "elements": "O O Si O O O O Si Si O O Si O O O Si O O Si Si Si O O Si O O O Si O O Si Si O O O O O Si Si O O O Si Si O O Si O O Si O O O O O O O O O Si O Si Si O O O O Si Si O O Si O Hf O Hf O Hf Hf O O Hf Hf O O O O Hf O O O O O O O Hf O Hf O Hf O Hf O O Hf O O Hf O O O Hf O Hf O O O O O Hf O O O Hf O O O O Hf Hf O Hf Hf Hf O O O Hf O O O O O Hf Sr O Ta O O O Sr Ta O O Sr O O O Sr Sr O Sr O", "tags": "0111010001010011100100100000110011000100101011101110101000011010111101111122111211212222112221121111121221112222222211111211121212211212222112221111111111111111111", "positions_angstrom": [[2.293, 9.936, 7.038], [7.588, 0.569, 10.021], [3.994, 6.869, 10.993], [2.898, 5.79, 10.411], [10.026, 10.475, 7.243], [8.351, 6.363, 14.492], [7.614, 9.796, 5.934], [3.198, 8.731, 6.444], [0.568, 2.601, 8.511], [4.6, 4.434, 12.701], [9.346, 1.275, 5.146], [3.712, 9.826, 11.11], [1.461, 1.271, 8.519], [9.196, 4.045, 5.278], [3.536, 1.942, 12.8], [6.778, 6.107, 9.602], [7.449, 4.566, 12.786], [6.15, 9.936, 8.09], [1.002, 10.329, 7.938], [7.226, 3.651, 11.461], [3.392, 6.002, 7.32], [3.493, 7.612, 7.597], [5.946, 2.664, 11.575], [0.441, 7.893, 5.644], [5.853, 1.203, 6.128], [0.282, 7.858, 7.285], [1.754, 5.787, 7.386], [6.083, 5.442, 6.586], [8.079, 7.092, 9.9], [4.753, 0.221, 10.172], [0.398, 6.431, 8.095], [9.341, 2.633, 6.067], [7.179, 4.6, 10.124], [3.594, 3.259, 10.562], [2.081, 8.043, 5.372], [0.166, 2.857, 6.969], [4.703, 9.292, 5.962], [2.948, 4.367, 9.609], [6.062, 10.117, 6.474], [10.09, 9.16, 5.062], [2.418, 4.977, 14.038], [6.029, 2.026, 8.589], [3.869, 5.573, 13.609], [9.2, 10.286, 5.838], [0.802, 9.419, 9.239], [1.449, 3.79, 9.218], [0.562, 9.778, 10.785], [9.614, 5.577, 7.5], [10.086, 0.555, 11.091], [4.398, 2.989, 11.982], [9.674, 2.314, 9.276], [6.267, 6.156, 8.028], [3.633, 8.345, 10.457], [4.55, 5.86, 6.119], [2.06, 10.188, 11.339], [10.116, 6.56, 5.132], [7.469, 5.895, 5.812], [5.995, 3.833, 6.589], [8.076, 2.392, 7.047], [6.097, 0.551, 9.298], [4.256, 9.861, 12.599], [9.087, 5.544, 5.923], [8.905, 1.459, 10.416], [3.85, 4.76, 8.29], [10.173, 8.5, 11.29], [9.4, 6.176, 11.975], [5.505, 6.554, 10.496], [9.53, 7.11, 10.693], [6.465, 2.39, 7.072], [8.488, 2.621, 11.459], [0.186, 6.549, 9.668], [8.803, 5.397, 13.295], [6.727, 6.762, 19.876], [8.724, -0.28, 19.652], [5.332, 0.244, 21.915], [8.824, 1.506, 23.494], [4.069, 6.847, 19.695], [2.172, 6.112, 19.708], [2.918, 2.994, 18.981], [7.07, 2.657, 23.923], [8.746, 8.211, 18.963], [5.413, 8.325, 19.413], [10.57, 4.091, 22.392], [10.664, 9.665, 20.246], [5.332, 5.494, 21.91], [10.577, 0.215, 23.868], [1.821, 0.249, 21.911], [5.326, 6.753, 23.491], [3.747, 9.462, 20.256], [10.728, 6.815, 19.983], [10.58, 7.906, 23.921], [8.828, 8.222, 22.108], [5.329, 8.22, 22.103], [5.668, 7.952, 17.556], [9.428, -0.042, 17.92], [5.325, 1.506, 23.494], [6.868, 4.069, 20.296], [5.409, 5.17, 19.419], [1.548, 1.094, 14.383], [5.023, 1.636, 16.792], [4.525, 5.832, 15.068], [1.822, 1.506, 23.493], [10.243, 8.369, 16.286], [1.821, 2.973, 22.102], [1.824, 6.757, 23.488], [9.457, 6.134, 17.589], [1.788, 6.983, 17.916], [7.61, 3.139, 18.483], [7.081, 0.215, 23.866], [5.324, 2.968, 22.099], [3.574, 5.464, 23.853], [10.577, 9.343, 22.395], [8.82, 5.499, 21.911], [3.573, 4.087, 22.389], [8.822, 2.972, 22.104], [1.816, 5.497, 21.908], [9.348, 3.123, 17.179], [1.269, 1.768, 19.005], [6.812, 9.584, 20.274], [10.72, 8.334, 18.146], [3.784, 4.855, 17.874], [3.574, 7.904, 23.919], [5.114, 0.026, 18.222], [5.452, 0.951, 19.92], [1.332, 4.38, 19.105], [7.075, 5.464, 23.867], [1.779, 9.704, 18.009], [7.074, 7.905, 23.925], [3.271, 4.286, 16.078], [7.08, 9.339, 22.397], [8.832, 0.248, 21.913], [1.998, 0.117, 19.795], [8.748, 6.291, 19.841], [7.073, 4.09, 22.394], [6.704, 4.837, 17.813], [10.572, 2.658, 23.921], [3.574, 0.214, 23.862], [8.826, 6.754, 23.495], [3.573, 2.655, 23.919], [3.005, 2.395, 17.038], [5.188, 2.663, 18.702], [1.827, 8.223, 22.097], [10.571, 5.465, 23.863], [3.578, 9.339, 22.394], [7.853, 7.808, 16.51], [4.747, 3.128, 15.407], [3.071, 0.044, 14.041], [9.237, 4.335, 19.418], [3.857, 6.857, 12.606], [3.502, 1.534, 20.227], [0.595, 6.654, 14.91], [10.399, 4.533, 17.772], [3.593, 4.401, 20.33], [1.198, 4.472, 16.36], [6.772, 4.331, 15.408], [7.487, 1.436, 19.604], [2.386, 8.91, 14.51], [9.963, 4.434, 13.791], [0.578, 1.092, 16.697], [1.159, 2.997, 13.037], [4.243, 0.194, 15.481], [3.506, 8.44, 16.677], [6.908, 2.191, 16.745]]}, "run_times": ["melt and quench of 2 cells with the learned potential PET-MAD, 64 runs (163 atoms): 2,571 to 5,003 s each on 4 vCPUs (AMD EPYC, Intel Xeon).", "r²SCAN relaxation, 128 runs (163 atoms): 130 to 856 s each on 16 vCPUs (AMD EPYC, Intel Xeon).", "HSE06 single point, 4 runs (163 atoms): 419 to 709 s each on 16 vCPUs (AMD EPYC, Intel Xeon)."]}